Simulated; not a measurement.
{"formula": "Ba3Tb2O5Cl2", "space_group": "I4/mmm", "property": "dielectric response", "method": {"name": "r²SCAN perturbation theory, at 0 K", "program": "our DFT code", "known_error": "In our tests against measurements, in r²SCAN, electronic permittivities of main-group and closed-shell compounds were typically 4% too high (65 crystals); in oxides with 4f in the core, three electronic ones were within 7%."}, "notes": ["The indices and the reflectance, at normal incidence, hold well below the gap and above the vibrations, and the polarisability is by Clausius and Mossotti's relation. A single permittivity is a mean over directions, and the single index and the reflectance follow from the mean electronic permittivity. The principal indices are listed lowest first, and the birefringence is their spread.", "Tensors have x along a and y in the plane of a and b, and a Born tensor is that of the atom at its site's listed position, with a row for each direction of the field. An element's sites are numbered in the structure's order.", "The listed frequencies are harmonic, at Γ and transverse, with each degenerate set given once, and a negative one is imaginary. Stability away from Γ wasn't calculated.", "The remaining notes are on the crystal's structure and ground state.", "Tb is calculated as trivalent, with its 4f electrons held in the core, so their moment and levels are left out. Its PAW file is pslibrary's, regenerated with an added f projector that was set by agreement with VASP.", "Tb's filled 4f level can really lie above the anions' bands, and narrow the gap greatly.", "The gap in r²SCAN is usually too narrow, unless a real 4f level lies inside it."], "caution": "Some of these results are doubtful; see the notes after them.", "structure": {"cell": {"a": 4.444, "c": 24.975}, "sites": [["Ba", "2a", 0, 0, 0], ["Ba", "4e", 0, 0, 0.162], ["Tb", "4e", 0, 0, 0.4141], ["O", "2b", 0, 0, 0.5], ["O", "8g", 0, 0.5, 0.0975], ["Cl", "4e", 0, 0, 0.2944]], "relaxed_in": "r²SCAN", "starting_structure": "a calculated one from the Open Quantum Materials Database"}, "values": {"static_permittivity": null, "electronic_permittivity": 3.64, "ionic_permittivity": null, "refractive_index": 1.91, "principal_refractive_indices": [1.893, 1.917, 1.917], "birefringence": 0.024, "reflectance_below_the_gap": 0.098, "electronic_polarisability_Å3_per_formula_unit": 27.6, "static_permittivity_tensor": null, "electronic_permittivity_tensor": [[3.68, 0, 0], [0, 3.68, 0], [0, 0, 3.58]], "born_charges_e": [{"site": "Ba1", "mean": 2.61, "tensor": [[2.68, 0, 0], [0, 2.68, 0], [0, 0, 2.46]]}, {"site": "Ba2", "mean": 2.62, "tensor": [[2.64, 0, 0], [0, 2.64, 0], [0, 0, 2.6]]}, {"site": "Tb", "mean": 3.71, "tensor": [[3.99, 0, 0], [0, 3.99, 0], [0, 0, 3.17]]}, {"site": "O1", "mean": -2.36, "tensor": [[-1.8, 0, 0], [0, -1.8, 0], [0, 0, -3.47]]}, {"site": "O2", "mean": -2.55, "tensor": [[-3.55, 0, 0], [0, -2.3, 0], [0, 0, -1.8]]}, {"site": "Cl", "mean": -1.36, "tensor": [[-1.2, 0, 0], [0, -1.2, 0], [0, 0, -1.67]]}], "infrared_active_frequencies_cm-1": [-57, 67, 98, 119, 123, 147, 169, 205, 297, 465, 685], "permittivity_that_each_adds": null, "other_optical_frequencies_cm-1": [44, 95, 114, 137, 165, 170, 182, 191, 203, 374, 464], "highest_polar_longitudinal_frequency_cm-1": 720}, "ground_state": {"method": "r²SCAN", "program": "our DFT code", "energy_above_hull_meV_per_atom": 6, "magnetic_order_without_4f_moments": "none"}, "notes_on_the_results": {"notes": ["The static permittivity is too unsure to count as a result. A vibration at Γ is imaginary, at 57i cm⁻¹, so in r²SCAN the crystal would distort, unless zero-point motion or heat holds it. The ions' response holds only at a minimum. Moving the atoms along the vibration at 57i cm⁻¹ would lower the space group to Imm2 or Fmm2, or further, depending on how its components are combined. From the electrons and the real vibrations alone, the static permittivity would be 13.8 in the plane of a and b and 18.6 along c, with a mean of 15.4. That leaves out a polar vibration that came out imaginary or at zero, so a real crystal's value may be far higher for a field along that vibration's dipole.", "The lowest optical vibration's kinetic energy is 73% Ba and 24% O, and the highest one's 96% O.", "By site, the lowest vibration's kinetic energy is 70% Ba1 and 21% O1.", "The structure's symmetry forbids piezoelectricity."]}, "run_times": {"this_property": ["Our DFT code, r²SCAN DFPT Γ-point phonons, permittivity and Born charges with their ground state (12 atoms, 49 k-points, 128-point k-mesh for the field's response in a reduced basis, 576-point k-mesh for the sum of the electric susceptibility): 4.2 min on 16 vCPUs (Intel Xeon)."]}}